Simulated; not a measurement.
{"formula": "Cs4KCuSb2", "space_group": "R-3m", "property": "refractive index and optical absorption", "method": {"name": "r²SCAN+rVV10 by independent particles, moved to HSE06's gap, without excitons, local fields, phonons or spin–orbit coupling", "program": "dft", "known_error": "In our tests on 54 crystals with direct gaps over 1.2 eV, it missed the refractive index measured below the gap by 3% on average, while Abbe numbers were about a quarter too high, and absorption near the edge was often only half the measured."}, "notes": ["If p, d or f levels of Sb form a band edge, spin–orbit coupling mixes them, which can brighten a weak or forbidden transition, though not one that parity forbids.", "The onsets share the error of HSE06's gap. In our tests on 80 compounds of Cu or Ag, HSE06 missed the measured gap by 0.35 eV on average, and was usually too narrow.", "The remaining notes are on the crystal's structure and ground state.", "Without spin–orbit coupling, a narrow gap in r²SCAN+rVV10 of a compound of Sb, Te, Hg or Tl can be too wide as well as too narrow."], "caution": "Some of these results are doubtful; see the notes after them.", "structure": {"cell": {"a": 6.358, "c": 28.998}, "sites": [["Cs", "6c", 0, 0, 0.1424], ["Cs", "6c", 0, 0, 0.2845], ["K", "3a", 0, 0, 0], ["Cu", "3b", 0, 0, 0.5], ["Sb", "6c", 0, 0, 0.4144]], "relaxed_in": "r²SCAN+rVV10", "starting_structure": "a calculated one from the Open Quantum Materials Database"}, "values": {"refractive_index_at_long_wavelengths": 2.58, "electronic_permittivity": 6.68, "refractive_index_at_589_nm": 3.94, "refractive_index_at_589_nm_by_polarisation": {"across c": 3.24, "along c": 5.08}, "birefringence_at_long_wavelengths": 0.275, "birefringence_at_589_nm": 1.837, "abbe_number": null, "onset_of_direct_absorption_at_1_per_μm_eV": 1.85, "onset_above_band_gap_eV": 0.59, "onset_of_direct_absorption_at_10_per_μm_eV": 2.04, "direct_absorption_at_589_nm_per_μm": 22, "efficiency_of_an_ideal_solar_cell_0.5_μm_thick_by_direct_absorption_percent": 17.1}, "ground_state": {"method": "r²SCAN+rVV10", "program": "dft", "energy_above_hull_meV_per_atom": 58, "magnetic_order": "none"}, "notes_on_the_results": {"notes": ["Every transition is moved up by 0.22 eV, which makes the least direct gap 1.58 eV, as in HSE06. The band gap in HSE06 is 1.26 eV, and without phonons nothing is absorbed between the two.", "The transition across r²SCAN+rVV10's least direct gap, at Γ, is forbidden or nearly so: its Kane energy 2|p|²/m is under 0.01 eV. The first transition at that point whose mean Kane energy is 1 eV or more lies 0.62 eV higher.", "The polarisations' onsets lie close together: their spread, from where one reaches 1 per μm to where all do, is 0.05 eV.", "Up to 9 eV, the mean ε₂, smoothed by 0.1 eV, has peaks of 7.2 at 2.2 eV and 10 at 3.8 eV.", "Light of 589 nm lies above the direct gap, so the index there is the real part of a complex one, which we haven't tested and which can change fast with the wavelength. The mean index doesn't rise from 656 nm to 486, where it is 3.49 and 2.98, so it has no Abbe number.", "Sunlight (AM1.5G) offers 37.1 mA/cm² above the band gap of 1.26 eV, of which a film 500 nm thick on a mirror, with no reflection at its front, absorbs 19.6 by direct transitions. With only the radiative loss of a perfect absorber with that gap, a film's efficiency would be 17.1%. With so indirect a gap a real film also absorbs with a phonon's help, as silicon does, and could be far more efficient.", "Spin–orbit coupling, which is left out, narrows the least direct gap by 0.15 eV, and may move the onsets by as much."]}, "run_times": {"this_property": ["HSE06 single point with band energies (8 atoms, 49 k-points, bands at 5 k-points): 15 s on 16 vCPUs (Intel Xeon).", "r²SCAN+rVV10 single point with independent-particle optics (8 atoms, 49 k-points, 104 bands, k·p interpolation between the k-points): 66 s on 4 vCPUs (Intel Xeon).", "r²SCAN+rVV10 single point with independent-particle optics (8 atoms, 49 k-points, 1 k-point for the optics, 15 empty bands): 44 s on 4 vCPUs (Intel Xeon).", "Together these used 11 vCPU-minutes."]}}